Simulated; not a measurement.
{"material": "Al₀.₅Ga₀.₅N/Al₀.₆₈₇₅Ga₀.₃₁₂₅N on AlN(0001)", "family": "junctions of wurtzite nitrides and oxides", "design": {"substrate": "AlN", "face": "0001", "first": "Al0.5Ga0.5N", "second": "Al0.6875Ga0.3125N"}, "junction": "Al₀.₅Ga₀.₅N/Al₀.₆₈₇₅Ga₀.₃₁₂₅N on AlN(0001)", "substrate": "AlN", "face": "0001", "method": "VASP. Each layer is strained to the substrate's lattice and relaxed in r²SCAN+rVV10. Its band edges are HSE06's, plus the shift that spin–orbit coupling gives the valence edge in r²SCAN. A superlattice of the two, relaxed in r²SCAN, lines them up. An alloy's conduction edge is the centre of its lowest unfolded valley.", "check_against_measurements": {"summary": "Against ten measured wurtzite junctions, all with GaN or ZnO as one side, changes in the barrier for holes were worse than predicting none. That comes from ScAlN on GaN, which missed a second-hand value (Jin et al., 2020, as quoted by Lonergan et al., 2026) by 0.79 eV. Our DFT code gives the same barrier within 0.01, and the cause is unchecked. Scandium was left out of these rules after that was seen. The other nine missed by 0.07 on average, where their measured barriers average only 0.11 and none is over 0.25, so they miss the bar too. Of four barriers for electrons, two came out at about half the measured value, and one at over twice it. Larger barriers are unchecked, and the gaps weren't scored.", "properties": {"barrier for electrons": {"bar": "missed, with only four measured junctions against the six needed, which were 0.18 eV off on barriers that average 0.33", "least_change_taken_as_resolved": "0.35 eV"}, "barrier for holes": {"bar": "missed, with an error in a change of 0.25 eV, or 0.09 without one junction with scandium, where predicting no change has 0.17 and the bar is half of that", "least_change_taken_as_resolved": "0.35 eV"}}, "failed": {"barrier for holes, counting one junction with scandium, which was then left out of the family": "an error in a change of 0.25 eV, against a bar of 0.09 and 0.17 for predicting no change"}}, "limits": "The atoms are at rest and the interfaces abrupt. Each layer is taken as coherent and uniform, whether or not it could be grown so. This method's gaps are mostly too small, by up to about 0.3 eV in cubic III–V compounds, 0.5 in cubic II–VI ones and 0.9 in ZnO, so it can close a narrow gap that is really open. On this polar face the layers' polarisation gives them fields. The barriers are the steps at the interfaces, without those. An alloy's small cell can split its top valence bands without any strain, which lifts its valence edge. The small cell also mixes the valleys, so the conduction edge can lie 0.3 eV above the cell's lowest level, and is then uncertain by about 0.1. The line-up is the mean over two cuts of the alloy's cell, of which the first is shown.", "definition": "A barrier is the step in energy that a carrier meets in passing from the first layer into the second, as the mean of the superlattice's two interfaces. For electrons it is the second layer's conduction edge less the first's, and for holes the first layer's valence edge less the second's.", "barriers_eV": {"HSE06": {"electrons": 0.282, "holes": 0.148}, "HSE06 with spin–orbit coupling": {"electrons": 0.282, "holes": 0.148}}, "alignment_as_calculated": "of type I, with both carriers in the first layer, though its smaller barrier is near enough to zero for the method's error to change the type", "fields_along_0001_in_the_superlattices_layers_MV_per_cm": [-1.6, 0.9], "first_layer": {"material": "Al0.5Ga0.5N", "cell": "one special quasirandom structure of 32 atoms", "unstrained_a_by_Vegards_law_A": 3.142, "mean_strain_in_plane_percent": -1.27, "strain_along_growth_axis_percent": 0.79, "mean_tensile_stress_in_plane_GPa": -6.0, "mean_bond_lengths_A": {"Al–N": 1.881, "Ga–N": 1.932}, "band_gap_eV": {"HSE06": 4.369, "HSE06 with spin–orbit coupling": 4.367}, "HSE06_valleys_above_conduction_edge_eV": {"Γ": [0.0], "U": [1.34, 1.36, 1.35], "K": [1.73], "M": [2.31, 2.36, 2.34]}, "r2SCAN_splitting_of_top_two_valence_bands_by_strain_and_the_cells_low_symmetry_eV": 0.024, "structure_before_relaxing": {"cell_A": [[6.204, 0.0, 0.0], [-3.102, 5.373, 0.0], [0.0, 0.0, 10.23]], "symbols": ["Al", "N", "Al", "N", "Ga", "N", "Ga", "N", "Al", "N", "Al", "N", "Ga", "N", "Ga", "N", "Al", "N", "Ga", "N", "Al", "N", "Ga", "N", "Ga", "N", "Al", "N", "Ga", "N", "Al", "N"], "positions_A": [[-0.0, 1.791, 1.279], [-0.0, 1.791, 3.197], [1.551, 0.895, 3.836], [1.551, 0.895, 0.639], [-0.0, 1.791, 6.394], [-0.0, 1.791, 8.312], [1.551, 0.895, 8.952], [1.551, 0.895, 5.755], [-1.551, 4.477, 1.279], [-1.551, 4.477, 3.197], [-0.0, 3.582, 3.836], [-0.0, 3.582, 0.639], [-1.551, 4.477, 6.394], [-1.551, 4.477, 8.312], [-0.0, 3.582, 8.952], [-0.0, 3.582, 5.755], [3.102, 1.791, 1.279], [3.102, 1.791, 3.197], [4.653, 0.895, 3.836], [4.653, 0.895, 0.639], [3.102, 1.791, 6.394], [3.102, 1.791, 8.312], [4.653, 0.895, 8.952], [4.653, 0.895, 5.755], [1.551, 4.477, 1.279], [1.551, 4.477, 3.197], [3.102, 3.582, 3.836], [3.102, 3.582, 0.639], [1.551, 4.477, 6.394], [1.551, 4.477, 8.312], [3.102, 3.582, 8.952], [3.102, 3.582, 5.755]]}, "structure_after_relaxing": {"cell_A": [[6.204, 0.0, 0.0], [-3.102, 5.373, 0.0], [0.0, 0.0, 10.232]], "symbols": ["Al", "N", "Al", "N", "Ga", "N", "Ga", "N", "Al", "N", "Al", "N", "Ga", "N", "Ga", "N", "Al", "N", "Ga", "N", "Al", "N", "Ga", "N", "Ga", "N", "Al", "N", "Ga", "N", "Al", "N"], "positions_A": [[0.003, 1.789, 1.298], [0.032, 1.808, 3.186], [1.555, 0.896, 3.806], [1.553, 0.894, 0.707], [0.01, 1.792, 6.377], [0.005, 1.792, 8.314], [1.558, 0.897, 8.981], [1.589, 0.913, 5.702], [-1.559, 4.475, 1.295], [-1.557, 4.477, 3.196], [-0.007, 3.581, 3.807], [-0.036, 3.563, 0.695], [-1.553, 4.479, 6.377], [-1.585, 4.462, 8.326], [-0.005, 3.584, 8.981], [-0.002, 3.583, 5.691], [3.099, 1.798, 1.286], [3.068, 1.815, 3.171], [4.648, 0.903, 3.831], [4.652, 0.936, 0.687], [3.093, 1.796, 6.38], [3.095, 1.831, 8.276], [4.644, 0.903, 8.963], [4.618, 0.915, 5.775], [1.561, 4.472, 1.291], [1.556, 4.44, 3.235], [3.109, 3.576, 3.823], [3.141, 3.559, 0.623], [1.554, 4.467, 6.387], [1.583, 4.456, 8.342], [3.106, 3.574, 8.96], [3.105, 3.54, 5.709]]}}, "second_layer": {"material": "Al0.6875Ga0.3125N", "cell": "one special quasirandom structure of 32 atoms", "unstrained_a_by_Vegards_law_A": 3.127, "mean_strain_in_plane_percent": -0.8, "strain_along_growth_axis_percent": 0.57, "mean_tensile_stress_in_plane_GPa": -3.7, "mean_bond_lengths_A": {"Al–N": 1.884, "Ga–N": 1.934}, "band_gap_eV": {"HSE06": 4.799, "HSE06 with spin–orbit coupling": 4.797}, "HSE06_valleys_above_conduction_edge_eV": {"Γ": [0.0], "U": [1.1, 1.11, 1.1], "K": [1.39], "M": [1.96, 2.02, 1.96]}, "r2SCAN_splitting_of_top_two_valence_bands_by_strain_and_the_cells_low_symmetry_eV": 0.019, "structure_before_relaxing": {"cell_A": [[6.204, 0.0, 0.0], [-3.102, 5.373, 0.0], [0.0, 0.0, 10.121]], "symbols": ["Al", "N", "Al", "N", "Al", "N", "Ga", "N", "Al", "N", "Al", "N", "Al", "N", "Ga", "N", "Al", "N", "Ga", "N", "Al", "N", "Ga", "N", "Ga", "N", "Al", "N", "Al", "N", "Al", "N"], "positions_A": [[-0.0, 1.791, 1.265], [-0.0, 1.791, 3.163], [1.551, 0.895, 3.795], [1.551, 0.895, 0.633], [-0.0, 1.791, 6.325], [-0.0, 1.791, 8.223], [1.551, 0.895, 8.856], [1.551, 0.895, 5.693], [-1.551, 4.477, 1.265], [-1.551, 4.477, 3.163], [-0.0, 3.582, 3.795], [-0.0, 3.582, 0.633], [-1.551, 4.477, 6.325], [-1.551, 4.477, 8.223], [-0.0, 3.582, 8.856], [-0.0, 3.582, 5.693], [3.102, 1.791, 1.265], [3.102, 1.791, 3.163], [4.653, 0.895, 3.795], [4.653, 0.895, 0.633], [3.102, 1.791, 6.325], [3.102, 1.791, 8.223], [4.653, 0.895, 8.856], [4.653, 0.895, 5.693], [1.551, 4.477, 1.265], [1.551, 4.477, 3.163], [3.102, 3.582, 3.795], [3.102, 3.582, 0.633], [1.551, 4.477, 6.325], [1.551, 4.477, 8.223], [3.102, 3.582, 8.856], [3.102, 3.582, 5.693]]}, "structure_after_relaxing": {"cell_A": [[6.204, 0.0, 0.0], [-3.102, 5.373, 0.0], [0.0, 0.0, 10.129]], "symbols": ["Al", "N", "Al", "N", "Al", "N", "Ga", "N", "Al", "N", "Al", "N", "Al", "N", "Ga", "N", "Al", "N", "Ga", "N", "Al", "N", "Ga", "N", "Ga", "N", "Al", "N", "Al", "N", "Al", "N"], "positions_A": [[0.004, 1.792, 1.281], [0.033, 1.812, 3.172], [1.553, 0.895, 3.788], [1.551, 0.893, 0.696], [0.008, 1.793, 6.298], [0.006, 1.79, 8.177], [1.551, 0.892, 8.864], [1.554, 0.895, 5.687], [-1.556, 4.474, 1.279], [-1.554, 4.476, 3.183], [-0.007, 3.581, 3.801], [-0.036, 3.563, 0.673], [-1.554, 4.478, 6.296], [-1.586, 4.461, 8.188], [-0.005, 3.582, 8.852], [-0.002, 3.583, 5.697], [3.099, 1.799, 1.268], [3.068, 1.815, 3.16], [4.65, 0.903, 3.81], [4.655, 0.934, 0.679], [3.094, 1.796, 6.312], [3.096, 1.83, 8.2], [4.653, 0.898, 8.85], [4.65, 0.896, 5.758], [1.558, 4.471, 1.275], [1.553, 4.438, 3.221], [3.108, 3.579, 3.804], [3.141, 3.563, 0.614], [1.553, 4.468, 6.309], [1.584, 4.455, 8.205], [3.106, 3.581, 8.846], [3.104, 3.58, 5.693]]}}, "superlattice_before_relaxing": {"cell_A": [[6.204, 0.0, 0.0], [-3.102, 5.373, 0.0], [0.0, 0.0, 30.542]], "symbols": ["Al", "N", "Al", "N", "Ga", "N", "Ga", "N", "Al", "N", "Al", "N", "Ga", "N", "Ga", "N", "Al", "N", "Ga", "N", "Al", "N", "Ga", "N", "Ga", "N", "Al", "N", "Ga", "N", "Al", "N", "Al", "N", "Al", "N", "Al", "N", "Al", "N", "Al", "N", "Ga", "N", "Ga", "N", "Al", "N", "Al", "N", "Al", "N", "Al", "N", "Ga", "N", "Al", "N", "Al", "N", "Al", "N", "Ga", "N", "Al", "N", "Ga", "N", "Al", "N", "Ga", "N", "Ga", "N", "Al", "N", "Al", "N", "Al", "N", "Al", "N", "Al", "N", "Al", "N", "Al", "N", "Al", "N", "Ga", "N", "Ga", "N", "Al", "N"], "positions_A": [[0.003, 1.789, 1.298], [0.032, 1.808, 3.186], [1.555, 0.896, 3.806], [1.553, 0.894, 0.707], [0.01, 1.792, 6.377], [0.005, 1.792, 8.314], [1.558, 0.897, 8.981], [1.589, 0.913, 5.702], [-1.559, 4.475, 1.295], [-1.557, 4.477, 3.196], [-0.007, 3.581, 3.807], [-0.036, 3.563, 0.695], [-1.553, 4.479, 6.377], [-1.585, 4.462, 8.326], [-0.005, 3.584, 8.981], [-0.002, 3.583, 5.691], [3.099, 1.798, 1.286], [3.068, 1.815, 3.171], [4.648, 0.903, 3.831], [4.652, 0.936, 0.687], [3.093, 1.796, 6.38], [3.095, 1.831, 8.276], [4.644, 0.903, 8.963], [4.618, 0.915, 5.775], [1.561, 4.472, 1.291], [1.556, 4.44, 3.235], [3.109, 3.576, 3.823], [3.141, 3.559, 0.623], [1.554, 4.467, 6.387], [1.583, 4.456, 8.342], [3.106, 3.574, 8.96], [3.105, 3.54, 5.709], [0.003, 1.789, 11.53], [0.032, 1.808, 13.417], [1.555, 0.896, 14.038], [1.553, 0.894, 10.939], [-1.559, 4.475, 11.527], [-1.557, 4.477, 13.428], [-0.007, 3.581, 14.039], [-0.036, 3.563, 10.927], [3.099, 1.798, 11.518], [3.068, 1.815, 13.403], [4.648, 0.903, 14.063], [4.652, 0.936, 10.919], [1.561, 4.472, 11.523], [1.556, 4.44, 13.467], [3.109, 3.576, 14.055], [3.141, 3.559, 10.854], [0.004, 1.792, 16.629], [0.033, 1.812, 18.519], [1.553, 0.895, 19.136], [1.551, 0.893, 16.044], [0.008, 1.793, 21.645], [0.006, 1.79, 23.525], [1.551, 0.892, 24.212], [1.554, 0.895, 21.035], [-1.556, 4.474, 16.627], [-1.554, 4.476, 18.531], [-0.007, 3.581, 19.149], [-0.036, 3.563, 16.021], [-1.554, 4.478, 21.644], [-1.586, 4.461, 23.536], [-0.005, 3.582, 24.2], [-0.002, 3.583, 21.045], [3.099, 1.799, 16.616], [3.068, 1.815, 18.508], [4.65, 0.903, 19.158], [4.655, 0.934, 16.026], [3.094, 1.796, 21.659], [3.096, 1.83, 23.548], [4.653, 0.898, 24.198], [4.65, 0.896, 21.106], [1.558, 4.471, 16.623], [1.553, 4.438, 18.569], [3.108, 3.579, 19.151], [3.141, 3.563, 15.962], [1.553, 4.468, 21.657], [1.584, 4.455, 23.553], [3.106, 3.581, 24.194], [3.104, 3.58, 21.041], [0.004, 1.792, 26.758], [0.033, 1.812, 28.649], [1.553, 0.895, 29.265], [1.551, 0.893, 26.173], [-1.556, 4.474, 26.756], [-1.554, 4.476, 28.66], [-0.007, 3.581, 29.278], [-0.036, 3.563, 26.15], [3.099, 1.799, 26.745], [3.068, 1.815, 28.637], [4.65, 0.903, 29.287], [4.655, 0.934, 26.156], [1.558, 4.471, 26.752], [1.553, 4.438, 28.698], [3.108, 3.579, 29.281], [3.141, 3.563, 26.091]]}, "superlattice_after_relaxing": {"cell_A": [[6.204, 0.0, 0.0], [-3.102, 5.373, 0.0], [0.0, 0.0, 30.542]], "symbols": ["Al", "N", "Al", "N", "Ga", "N", "Ga", "N", "Al", "N", "Al", "N", "Ga", "N", "Ga", "N", "Al", "N", "Ga", "N", "Al", "N", "Ga", "N", "Ga", "N", "Al", "N", "Ga", "N", "Al", "N", "Al", "N", "Al", "N", "Al", "N", "Al", "N", "Al", "N", "Ga", "N", "Ga", "N", "Al", "N", "Al", "N", "Al", "N", "Al", "N", "Ga", "N", "Al", "N", "Al", "N", "Al", "N", "Ga", "N", "Al", "N", "Ga", "N", "Al", "N", "Ga", "N", "Ga", "N", "Al", "N", "Al", "N", "Al", "N", "Al", "N", "Al", "N", "Al", "N", "Al", "N", "Al", "N", "Ga", "N", "Ga", "N", "Al", "N"], "positions_A": [[0.012, 1.794, 1.281], [0.038, 1.812, 3.177], [1.555, 0.896, 3.805], [1.552, 0.893, 0.651], [0.009, 1.793, 6.378], [0.004, 1.792, 8.324], [1.558, 0.898, 8.988], [1.589, 0.914, 5.706], [-1.551, 4.48, 1.278], [-1.552, 4.48, 3.188], [-0.007, 3.582, 3.807], [-0.039, 3.561, 0.641], [-1.554, 4.479, 6.38], [-1.586, 4.462, 8.337], [-0.005, 3.584, 8.991], [-0.002, 3.584, 5.695], [3.092, 1.795, 1.278], [3.064, 1.814, 3.167], [4.649, 0.905, 3.818], [4.654, 0.936, 0.708], [3.094, 1.798, 6.379], [3.096, 1.833, 8.284], [4.643, 0.903, 8.976], [4.618, 0.916, 5.772], [1.552, 4.466, 1.284], [1.553, 4.438, 3.232], [3.11, 3.577, 3.813], [3.143, 3.561, 0.641], [1.555, 4.469, 6.388], [1.584, 4.457, 8.353], [3.105, 3.575, 8.972], [3.106, 3.542, 5.707], [0.004, 1.79, 11.545], [0.035, 1.809, 13.437], [1.55, 0.893, 14.066], [1.553, 0.894, 10.955], [-1.558, 4.476, 11.542], [-1.556, 4.478, 13.448], [-0.012, 3.578, 14.067], [-0.036, 3.563, 10.944], [3.098, 1.798, 11.54], [3.065, 1.814, 13.433], [4.651, 0.906, 14.086], [4.651, 0.936, 10.941], [1.559, 4.472, 11.546], [1.553, 4.438, 13.499], [3.112, 3.578, 14.077], [3.139, 3.559, 10.875], [0.01, 1.795, 16.603], [0.038, 1.813, 18.498], [1.551, 0.894, 19.127], [1.551, 0.892, 15.975], [0.007, 1.793, 21.64], [0.006, 1.79, 23.521], [1.552, 0.892, 24.211], [1.553, 0.894, 21.026], [-1.551, 4.478, 16.6], [-1.551, 4.478, 18.509], [-0.008, 3.58, 19.138], [-0.041, 3.56, 15.96], [-1.554, 4.477, 21.638], [-1.585, 4.46, 23.532], [-0.004, 3.582, 24.202], [-0.002, 3.582, 21.035], [3.09, 1.794, 16.604], [3.063, 1.813, 18.495], [4.651, 0.903, 19.138], [4.652, 0.935, 16.033], [3.095, 1.796, 21.649], [3.097, 1.83, 23.541], [4.653, 0.897, 24.2], [4.651, 0.896, 21.092], [1.549, 4.464, 16.605], [1.55, 4.435, 18.552], [3.109, 3.579, 19.134], [3.141, 3.559, 15.965], [1.554, 4.469, 21.648], [1.585, 4.455, 23.547], [3.107, 3.581, 24.192], [3.104, 3.58, 21.028], [0.005, 1.791, 26.765], [0.037, 1.811, 28.656], [1.552, 0.894, 29.283], [1.552, 0.893, 26.175], [-1.556, 4.475, 26.762], [-1.553, 4.478, 28.666], [-0.011, 3.578, 29.289], [-0.035, 3.563, 26.156], [3.099, 1.799, 26.753], [3.066, 1.814, 28.648], [4.653, 0.907, 29.302], [4.655, 0.934, 26.162], [1.559, 4.47, 26.766], [1.554, 4.438, 28.718], [3.114, 3.578, 29.294], [3.141, 3.563, 26.094]]}, "run_times": ["r²SCAN+rVV10 relaxation of a strained layer in VASP, 2 runs (32 atoms): 785 to 1,155 s each on 16 vCPUs (AMD EPYC).", "r²SCAN and HSE06 levels of a strained layer in VASP, 2 runs (32 atoms): 995 to 1,440 s each on 16 vCPUs (AMD EPYC).", "r²SCAN levels of a strained layer, without and with spin–orbit coupling, in VASP, 2 runs (32 atoms): 772 to 1,133 s each on 16 vCPUs (AMD EPYC, Intel Xeon).", "r²SCAN relaxation of the superlattice in VASP, 2 runs (96 atoms): 562 to 1,258 s each on 60 vCPUs (Intel Xeon)."]}